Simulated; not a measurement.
{"material": "amorphous Ti₅₃Al₄₇ oxide", "nominal_atomic_percent": {"Al": 17.0, "O": 63.83, "Ti": 19.17}, "how_its_cells_were_made": "The learned potential PET-MAD-S 1.6 cooled 6 melts of about 100 atoms (starting temperature 3100 to 3300 K) at 68 to 73 K/ps, with its pressure corrected to DFT's, to 45% of their starting temperature, and then to 300 K in a few ps. VASP, in r²SCAN+rVV10 without spin, then relaxed each glass's atoms and volume at 0 K. Springs kept the hot anions from pairing. So fast a quench leaves more disorder than a real glass has, and the composition may really crystallise or unmix.", "cell": "Number 6 of 6. One cell's values scatter about the glass's.", "atoms_in_the_cell": {"Al": 18, "O": 65, "Ti": 19}, "structure": {"method": "A learned potential's quench, last relaxed in r²SCAN+rVV10 by our DFT code.", "cubic_cell_side_angstrom": 10.184, "positions_angstrom": {"Al": [[9.9, 1.05, 0.42], [6.82, 4.7, 1.43], [0.8, 9.75, 5.02], [7.56, 0.24, 1.57], [2.46, 2.43, 9.66], [8.74, 5.91, 3.72], [9.14, 9.33, 8.97], [6.55, 7.65, 2.91], [8.68, 2.65, 2.79], [9.08, 7.95, 1.08], [0.43, 1.49, 7.67], [6.06, 5.0, 4.46], [7.91, 0.8, 4.97], [3.6, 6.16, 4.49], [5.08, 9.72, 4.89], [1.66, 6.3, 9.41], [5.32, 6.19, 6.92], [7.41, 1.09, 8.02]], "O": [[4.13, 7.22, 7.9], [2.97, 7.52, 3.63], [0.69, 8.83, 3.53], [5.21, 6.55, 5.13], [9.23, 4.35, 2.7], [4.27, 4.96, 3.41], [9.71, 2.92, 0.26], [5.74, 5.35, 8.51], [5.24, 8.83, 3.38], [6.68, 9.69, 5.54], [1.86, 5.37, 2.46], [2.71, 3.11, 5.43], [7.12, 0.85, 3.35], [6.54, 7.38, 9.69], [3.15, 5.93, 0.11], [7.78, 7.47, 4.32], [0.17, 6.31, 4.57], [9.33, 7.34, 6.88], [0.04, 9.29, 0.73], [7.35, 1.96, 6.27], [3.97, 9.34, 6.15], [5.91, 0.2, 8.59], [5.14, 7.09, 1.71], [7.84, 5.07, 0.04], [4.2, 2.19, 9.63], [0.38, 5.55, 0.13], [8.96, 7.64, 9.5], [3.42, 4.28, 8.17], [0.84, 1.03, 6.08], [8.24, 0.43, 9.97], [1.58, 2.68, 8.18], [1.7, 8.0, 8.94], [2.03, 7.9, 1.36], [2.51, 5.74, 5.79], [7.87, 4.81, 5.05], [6.94, 5.75, 2.88], [1.52, 8.49, 6.21], [9.09, 2.26, 4.51], [8.23, 9.71, 7.56], [0.39, 0.22, 8.85], [1.06, 2.8, 2.92], [8.44, 4.71, 7.73], [9.57, 6.77, 2.24], [6.86, 7.12, 7.07], [3.03, 10.16, 8.79], [0.28, 3.7, 6.04], [9.04, 2.22, 7.91], [4.67, 1.17, 4.36], [7.62, 8.64, 1.8], [7.11, 3.03, 1.93], [1.56, 1.22, 0.57], [9.17, 9.72, 5.15], [6.82, 2.72, 8.91], [5.85, 0.72, 1.2], [5.19, 4.74, 0.78], [1.13, 5.66, 7.8], [4.19, 8.57, 0.08], [3.91, 2.61, 2.29], [1.88, 0.8, 3.98], [5.31, 4.4, 6.22], [3.24, 10.14, 1.66], [2.21, 3.62, 0.73], [5.93, 3.24, 4.12], [4.76, 2.08, 7.1], [9.12, 1.13, 2.01]], "Ti": [[3.85, 8.34, 2.08], [8.0, 8.39, 5.97], [5.08, 3.41, 8.35], [0.74, 6.79, 6.25], [4.78, 0.27, 9.85], [4.88, 6.67, 9.87], [3.07, 8.73, 7.52], [3.53, 4.64, 1.67], [0.55, 4.45, 1.49], [8.44, 3.59, 9.24], [1.9, 9.34, 0.09], [8.56, 3.5, 6.18], [1.14, 7.28, 2.96], [5.67, 1.94, 2.79], [4.58, 2.74, 5.47], [7.68, 6.47, 8.62], [2.08, 4.25, 6.98], [2.4, 1.52, 2.36], [1.0, 2.43, 4.74]]}}, "density": {"method": "The volume that VASP's r²SCAN+rVV10 gave after the learned potential's quench.", "known_error": "It was 4% from the measured density (root mean square) in 45 oxide glasses and dense films.", "g_per_cm3": 3.83}, "thermal_conductivity": {"method": "Calculated by the harmonic theory of Allen and Feldman, in r²SCAN+rVV10 without spin, by our plane-wave PAW DFT code. That relaxed the cell's atoms again at its volume, to 0.003 eV/Å, and found its force constants by perturbation theory, at 500 eV and Γ. They were interpolated to 4×4×4 wavevectors, with the long-ranged forces of the Born charges. A mode's diffusivity sums its couplings to the others by the heat flux, and we gave that sum's delta function a Gaussian's standard deviation of 1.3 meV, which is four spacings of the lower half of the modes. The modes have Bose–Einstein statistics, and the structure is frozen at every temperature. Anharmonicity, the long free paths of sound waves, any electrons' heat and a film's interfaces are left out.", "known_error": "It usually reads low, and it failed its check on films. For about 55 bulk oxide glasses at room temperature, it gave a median 0.8 of the measured value, and 0.65 to 1.1 for eight in ten. About a quarter of those were measured as diffusivities, which we multiplied by our own heat capacities. For 19 oxide and nitride films the median was 0.8 too, but that range was 0.5 to 1.6, and it predicted the changes between one laboratory's films no better than assuming none. In–Zn and In–Ga–Zn oxides read 0.45 to 0.75, and no oxide of Hf or Zr could be checked. Other temperatures are nearly unchecked, and the cold values can be much lower still, as Si₃N₄'s was at 100 K.", "at_300_k_w_per_m_k": 1.42, "along_x_y_and_z_at_300_k_w_per_m_k": [1.48, 1.39, 1.38], "by_temperature_w_per_m_k": {"100 K": 0.567, "150 K": 0.882, "200 K": 1.12, "250 K": 1.29, "300 K": 1.42, "400 K": 1.57, "500 K": 1.66, "600 K": 1.72}}, "dielectric_response": {"method": "Perturbation theory in r²SCAN+rVV10 by our DFT code, on a shifted 2×2×2 mesh, with the ions' part from the harmonic modes at Γ. One soft mode can dominate that part in a cell.", "known_error": "These weren't themselves checked against measurements. In 356 oxide cells both constants were a median 2% above those of a method in VASP, whose static constant erred by about 25% against measured oxides. That one was 1.6 to 1.8 times too high for five of nine films with much La or Zr, and only 0.4 to 0.6 of the four highest measured constants, those of Nb₂O₅, SrTa₂O₆, LaLuO₃ and a bismuth borate.", "electronic_dielectric_constant": 4.51, "static_dielectric_constant": 28.4, "mean_born_charges_e": {"Al": 3.2, "O": -2.3, "Ti": 4.84}}, "run_times": ["r²SCAN+rVV10 relaxation, perturbation theory with a field and Allen–Feldman sums in our DFT code (102 atoms): 410 s on 16 vCPUs (AMD EPYC)."]}